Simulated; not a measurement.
{"formula": "MnTaV2O8", "space_group": "Cmmm", "property": "surface energy and work function", "of": {"face": "(1 0 0)", "termination": "2 O, with MnTaV2O4 at 1.32 Å beneath it as cut"}, "method": {"name": "r²SCAN on a slab", "program": "dft", "known_error": "In our r²SCAN tests on four faces of Fe and Ni, work functions were 0.25 to 1.0 eV too low, and Fe's mean surface energy matched measurement; other magnets' are untested."}, "notes": ["The slab was started in the crystal's magnetic order, and no other was tried at the face.", "The surface stress is rough: in our test on one face of a metal, it went from 0.8 to 1.9 N/m with the mesh and the thickness.", "The moments are sizes, for each element's outermost atoms, however deep those lie. Each is within a sphere whose radius is about 0.4 of its atom's shortest bond, so a change in that bond at the face changes the value by that alone.", "The cut breaks 10.3 V–O (1.89 Å) bonds per nm², for the two new faces together.", "In r²SCAN+U (U = 1.7 eV on Mn and 1 eV on V) the crystal has a gap of 0.41 eV. Here it's relaxed and cut without the U, which our slabs keep only for closed shells, or for magnets with a clear gap. The slab's d or f electrons may still have settled in other orbitals than the crystal's, which isn't checked directly.", "The slab's atoms weren't shaken in DFT, so any distortion that orders the orbitals at the face may have been missed. In our tests with a U on six faces whose ions have a choice of orbitals, shaking lowered two surface energies, by 12 and 23%.", "The slab is bare and stoichiometric. A learned potential (PET-OMat) chose its cut and starting positions, from which r²SCAN relaxed it. A reconstruction may have been missed, and no other thickness was tried.", "The values leave out spin–orbit coupling.", "The remaining notes are on the crystal's structure and ground state.", "r²SCAN can choose the wrong magnetic order, or give one to a crystal that really has none."], "caution": "The crystal's structure or ground state is in some doubt; see the notes after the results.", "structure": {"cell": {"a": 6.416, "b": 6.389, "c": 6.057}, "sites": [["Mn", "2a", 0, 0, 0], ["Ta", "2d", 0, 0, 0.5], ["V", "4l", 0, 0.5, 0.243], ["O", "4i", 0, 0.3055, 0], ["O", "4j", 0, 0.3058, 0.5], ["O", "8o", 0.2062, 0, 0.2559]], "relaxed_in": "r²SCAN", "starting_structure": "a calculated one from the Alexandria database", "slab": {"atoms": 48, "thickness_A": 12.8, "surface_cell": {"a": 6.06, "b": 6.39, "gamma": 90.0}}}, "values": {"surface_energy_J_per_m2": 0.58, "work_function_eV": 6.23, "tensile_surface_stress_averaged_over_directions_N_per_m": 4.0, "outer_atoms_move_out_from_slab_middle_A": {"O": 0.13}, "moment_within_spheres_of_topmost_atoms_μB": {"Mn": 3.09, "V": 0.8}, "their_moment_within_spheres_in_the_crystal_μB": {"Mn": 3.3, "V": 0.9}}, "ground_state": {"method": "r²SCAN", "program": "dft", "energy_above_hull_meV_per_atom": 37, "magnetic_order": "ferromagnetic"}, "notes_on_the_results": {"notes": ["The remaining notes are on the crystal's structure and ground state.", "Without a U, the gap in r²SCAN of a compound with moments on an open d shell can be several times too narrow."]}, "run_times": {"this_property": ["The learned potential PET-OMat, first guess at the structure, which DFT may not use (12 atoms): 7 s on 4 vCPUs (AMD EPYC).", "The learned potential PET-OMat, screening and relaxations of candidate slabs, 3 runs (at most 96 atoms): from 72 s (1 face) to 6.5 min (13 faces) on 16 vCPUs, summing to 10 min.", "r²SCAN relaxation in a fixed cell, 3 runs (spin-polarised, cell with vacuum): from 2.2 min (48 atoms, 36 k-points, 8 steps) to 23 min (96 atoms, 18 k-points, 15 steps) on 16 vCPUs, summing to 30 min.", "r²SCAN single point, 6 runs (spin-polarised): from 31 s (24 atoms, 810 k-points) to 14 min (96 atoms, 45 k-points, cell with vacuum) on 16 vCPUs, summing to 22 min.", "Together these used 17 vCPU-hours.", "These runs were for 3 cuts of its faces together."]}}